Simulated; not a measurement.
{"formula": "Ti3Au4Al2", "space_group": "P-3m1", "property": "a calculation that gave no result", "of": {"calculation": "magnetocrystalline anisotropy", "settings": {"functional": "r2SCAN", "self-consistent": false}}, "method": {"name": "magnetocrystalline anisotropy, for the crystal as relaxed in r²SCAN", "program": "dft"}, "notes": ["The remaining notes are on the crystal's structure and ground state.", "r²SCAN can give a metal moments that are too large, or that the real one lacks, and can choose the wrong order."], "structure": {"cell": {"a": 4.523, "c": 8.435}, "sites": [["Ti", "1a", 0, 0, 0], ["Ti", "2d", "1/3", "2/3", 0.4309], ["Au", "2c", 0, 0, 0.3325], ["Au", "2d", "1/3", "2/3", 0.0963], ["Al", "2d", "1/3", "2/3", 0.7697]], "relaxed_in": "r²SCAN", "starting_structure": "a calculated one from the Alexandria database"}, "ground_state": {"method": "r²SCAN", "program": "dft", "energy_above_hull_meV_per_atom": 85, "magnetic_order": "ferromagnetic"}, "notes_on_the_results": {"notes": ["The anisotropy is not settled, since the spins' response to spin–orbit coupling could not be solved."]}, "run_times": {"this_calculation": ["r²SCAN single point with force-theorem magnetic anisotropy, stopped by an error (9 atoms, 320 k-points, spin-polarised): 26 s on 16 vCPUs (Intel Xeon)."]}}